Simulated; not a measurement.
{"formula": "InAsF6", "space_group": "R-3", "property": "infrared spectrum", "method": {"name": "r²SCAN, from the harmonic vibrations at Γ and the Born charges", "program": "dft", "known_error": "In our tests of r²SCAN on 200 measured infrared and Raman lines of 41 crystals, half of the frequencies were within 1.6% and nine in ten within 7%, soft ones worst, but no intensity was compared with a measurement."}, "notes": ["By symmetry, the optical modes are 3Ag + 3Eg, seen in Raman spectra alone; and 4Au + 4Eu, seen in infrared spectra alone.", "Only a few kinds of bond are examined in naming a mode's motion, so it may also stretch others.", "The lines are at their harmonic, transverse frequencies. Stability away from Γ wasn't calculated. Intensities are areas, averaged over directions and for a mole of the formula as it's written. A relative one has the largest as 100, and is null where symmetry forbids the line. Brackets give the direction of the field that is absorbed. Only the main shares of the kinetic energy are given.", "The remaining notes are on the crystal's structure and ground state.", "The gap of a halide in r²SCAN is typically 25 to 35% too narrow, by our tests."], "caution": "Some of these results are doubtful; see the notes after them.", "structure": {"cell": {"a": 7.447, "c": 7.561}, "sites": [["In", "3a", 0, 0, 0], ["As", "3b", 0, 0, 0.5], ["F", "18f", 0.0593, 0.2128, 0.6344]], "relaxed_in": "r²SCAN", "starting_structure": "a calculated one from the Materials Project"}, "values": {"infrared_active_lines": 8, "strongest_line_cm-1": 658, "its_intensity_km_per_mol": 808, "total_intensity_km_per_mol": 1884, "highest_polar_longitudinal_frequency_cm-1": 714, "lines": [{"frequency_cm-1": 30, "symmetry": "Eu (⊥ c)", "relative_intensity": 14, "raman_active": false, "kinetic_energy": "In 62%, F 25%"}, {"frequency_cm-1": 53, "symmetry": "Au (∥ c)", "relative_intensity": 9, "raman_active": false, "kinetic_energy": "In 62%, F 28%"}, {"frequency_cm-1": 70, "symmetry": "Ag", "relative_intensity": null, "raman_active": true, "kinetic_energy": "F 100%", "motion": "turns AsF₆ groups"}, {"frequency_cm-1": 71, "symmetry": "Eg", "relative_intensity": null, "raman_active": true, "kinetic_energy": "F 100%", "motion": "turns AsF₆ groups"}, {"frequency_cm-1": 234, "symmetry": "Au (∥ c)", "relative_intensity": 0, "raman_active": false, "kinetic_energy": "F 100%", "motion": "bends AsF₆ groups"}, {"frequency_cm-1": 235, "symmetry": "Eu (⊥ c)", "relative_intensity": 0, "raman_active": false, "kinetic_energy": "F 100%", "motion": "bends AsF₆ groups"}, {"frequency_cm-1": 352, "symmetry": "Ag", "relative_intensity": null, "raman_active": true, "kinetic_energy": "F 100%", "motion": "bends AsF₆ groups"}, {"frequency_cm-1": 357, "symmetry": "Eg", "relative_intensity": null, "raman_active": true, "kinetic_energy": "F 100%", "motion": "bends AsF₆ groups"}, {"frequency_cm-1": 367, "symmetry": "Eu (⊥ c)", "relative_intensity": 32, "raman_active": false, "kinetic_energy": "F 67%, As 33%", "motion": "bends AsF₆ groups"}, {"frequency_cm-1": 370, "symmetry": "Au (∥ c)", "relative_intensity": 26, "raman_active": false, "kinetic_energy": "F 63%, As 36%", "motion": "bends AsF₆ groups"}, {"frequency_cm-1": 549, "symmetry": "Eg", "relative_intensity": null, "raman_active": true, "kinetic_energy": "F 100%", "motion": "stretches As–F antisymmetrically"}, {"frequency_cm-1": 654, "symmetry": "Ag", "relative_intensity": null, "raman_active": true, "kinetic_energy": "F 100%", "motion": "stretches As–F symmetrically"}, {"frequency_cm-1": 658, "symmetry": "Eu (⊥ c)", "relative_intensity": 100, "raman_active": false, "kinetic_energy": "F 71%, As 29%", "motion": "stretches As–F antisymmetrically"}, {"frequency_cm-1": 659, "symmetry": "Au (∥ c)", "relative_intensity": 51, "raman_active": false, "kinetic_energy": "F 72%, As 28%", "motion": "stretches As–F antisymmetrically"}]}, "ground_state": {"method": "r²SCAN", "program": "dft", "energy_above_hull_meV_per_atom": 279, "magnetic_order": "none"}, "notes_on_the_results": {"notes": ["The Born charges, as means over directions and each element's atoms, are 1.83 for In, 4.26 for As and −1.02 for F. A line's dipole needn't follow from the mean Born charges, since their principal values run from −1.52 to −0.62 for F.", "The polar mode at 30 cm⁻¹ is so soft that a small error in the forces would move it far."]}, "run_times": {"this_property": ["r²SCAN DFPT Γ-point phonons, permittivity and Born charges with their ground state (8 atoms, 81 k-points, further k-points of its own for the field's response): 23 s on 16 vCPUs (AMD EPYC)."]}}